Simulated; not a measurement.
{"material": "amorphous SiO₂/largely crystalline HfO₂ with an oxide layer of 50% In and 50% Zr", "family": "dipole layers between amorphous silica and largely crystalline hafnia", "design": {"dopant": "Zr", "codopant": "In", "share": 50}, "added_cations_1e14_per_cm2": {"In": 3.63, "Zr": 3.63}, "method": "Learned potentials made this structure. NEP89 quenched the two films, and PET-MAD relaxed them, and then, with every mass set to 25 u, melted the middle of the stack at 5000 K, held it at 3200 K for 4.5 ps, cooled it to 1400 K in 9 ps and then to 100 K, and relaxed it. r²SCAN at 500 eV (PAW, Γ point, dipole correction) then relaxed it for up to 12 steps, towards 0.12 eV/Å. Atoms tagged 0 stayed where the potentials put them, and those tagged 2 moved as one body. The undoped stacks' and crystalline oxides' values were calculated beforehand in the DFT code, with the same PAW files. A threshold shift is the vacuum step of a blank, which is the same stack with a layer of HfO₂, less this stack's.", "check_against_measurements": "This method missed its check: for six elements, differences between mean shifts were 0.32 V off, where 0.25 was allowed and predicting no change gives 0.44. That supports a large change's direction, and not its size. The other quantities are unchecked. No measured shift was compared for In. No measured shift was compared for Zr.", "limits": "There is no silicon channel, gate metal or fixed charge, and the layer was put at the interface by hand. The potentials have no explicit long-range electrostatics. PET-MAD's energies favour large dipoles more than r²SCAN's do, so it probably exaggerates differences between layers. The slab's free faces can set its gap. The melt's height is fixed by an assumed volume for each oxide, which the added thickness mostly repeats.", "note": "This is one small glass. Its step scatters from glass to glass by 0.6 to 1.2 V, depending on the layer, so only the mean of many is a prediction. A state's shares are as the DFT code divides it among the atoms, and another division would give other shares.", "zero_of_the_shifts": "The blank only adds HfO₂ to HfO₂, which should shift nothing, yet its vacuum step lies 0.26 ± 0.05 V from that of the stack with no layer, for an unknown cause. So the zero of these shifts is unsure by about that much, and those from the blank were mostly more negative than the measured ones. This layer's mean shift is negative from the blank and positive from the stack with no layer, so the calculation doesn't show which way it moves a threshold.", "threshold_shift_of_all_cells_V": {"mean": -0.121, "standard_error": 0.066, "cells": 128, "mean_from_the_stack_with_no_layer": 0.144}, "r2SCAN": {"vacuum_step_hafnia_less_silica_eV": -2.392, "slab_gap_eV": 3.468, "highest_filled_state_shares": {"Si": 0.03, "O": 0.95, "Hf": 0.01, "In": 0.02, "Zr": 0.0}, "lowest_empty_state_shares": {"Si": 0.0, "O": 0.45, "Hf": 0.39, "In": 0.12, "Zr": 0.03}, "threshold_shift_V": 0.999, "largest_force_left_eV_per_angstrom": 0.415, "dopants": {"In": {"effective_coordination_number": 4.61, "oxygen_bond_angstrom": 2.101, "share_of_its_oxygens_on_Si": 0.26, "share_of_its_oxygens_on_Hf": 0.74}, "Zr": {"effective_coordination_number": 5.2, "oxygen_bond_angstrom": 2.074, "share_of_its_oxygens_on_Si": 0.16, "share_of_its_oxygens_on_Hf": 0.84}}, "Si_O_Si_bridges": 42, "oxygens_on_one_Si": 12, "O_O_bonds": 0}, "structure_from_the_learned_potentials": {"cell_angstrom": [10.5, 10.5, 29.0], "elements": "Si O O O O O O O O O Si Si O Si O O O O O Si O O Si Si Si O O Si O O O O O Si Si Si Si O O O Si O Si O O Si O Si O O O O O O O Si Si O O Si O Si Si O O Si O O O O O Si Hf Hf O Hf Hf O O O Hf O Hf O O O O O O O O O O O Hf Hf O O O O O O O O O O O Hf O O O Hf O Hf Hf O Hf O O Hf O Hf Hf O O Hf O O Hf O O Hf Hf O Hf O O O Hf O Hf O O Hf In In O Zr O O O O O Zr O O O O O O In Zr O In O Zr", "tags": "0100100000001111101000011001101000111101010101101010101100100110000111101112121222122222222111221122211212211212121112121222111221112121111212211111111111111111111111", "positions_angstrom": [[1.001, 0.464, 6.2], [0.61, 9.225, 9.966], [0.733, 9.462, 5.573], [10.414, 1.648, 5.859], [2.363, 2.616, 11.004], [9.079, 9.995, 8.537], [3.467, 5.588, 7.412], [7.79, 6.24, 5.212], [2.524, 7.428, 5.587], [0.857, 7.606, 7.525], [3.625, 1.691, 6.664], [9.263, 5.832, 5.795], [8.352, 0.999, 19.404], [3.718, 8.824, 11.059], [10.414, 8.477, 15.463], [10.056, 2.876, 15.837], [7.139, 6.699, 11.978], [1.061, 4.887, 7.762], [0.273, 1.862, 19.105], [0.24, 6.236, 8.155], [2.949, 3.075, 7.15], [9.174, 3.035, 7.892], [0.988, 7.881, 5.922], [5.941, 2.416, 11.109], [3.317, 3.946, 11.076], [4.939, 6.402, 5.264], [7.831, 2.153, 5.834], [2.391, 0.504, 13.008], [0.31, 6.542, 9.744], [4.55, 7.909, 7.344], [5.068, 1.231, 10.469], [6.599, 3.22, 7.892], [0.977, 0.293, 7.806], [2.572, 4.368, 8.025], [8.608, 2.392, 16.33], [0.063, 10.457, 9.094], [0.958, 7.785, 10.608], [7.356, 8.952, 10.392], [10.41, 6.859, 5.202], [5.067, 8.25, 11.764], [3.802, 6.824, 6.379], [7.394, 2.589, 10.294], [9.294, 2.764, 6.268], [8.262, 4.799, 9.568], [5.089, 1.95, 5.996], [6.395, 7.726, 10.964], [2.945, 4.509, 9.586], [7.906, 3.385, 8.869], [10.437, 3.373, 11.608], [3.947, 0.714, 7.897], [3.047, 9.898, 12.032], [9.305, 6.053, 7.419], [0.115, 1.321, 9.966], [6.349, 5.993, 7.374], [2.586, 7.704, 10.709], [6.749, 3.262, 13.889], [7.565, 9.588, 8.868], [6.233, 4.165, 5.437], [3.279, 6.912, 19.329], [6.339, 5.727, 5.767], [6.504, 0.295, 8.642], [4.929, 0.325, 9.128], [0.822, 2.112, 11.224], [2.498, 0.951, 5.752], [7.126, 8.416, 7.849], [6.422, 2.822, 6.305], [9.533, 4.225, 5.542], [6.42, 2.232, 12.676], [5.786, 7.006, 9.643], [4.95, 3.68, 11.03], [4.254, 9.466, 9.664], [5.906, 7.376, 8.079], [1.758, 3.165, 19.589], [8.926, 2.83, 19.668], [0.215, 5.082, 14.02], [8.841, 7.02, 23.369], [7.056, 5.142, 17.972], [1.838, 8.275, 21.785], [3.817, 9.106, 16.318], [1.841, 0.3, 21.979], [3.59, 9.687, 22.268], [5.34, 8.275, 21.787], [3.601, 5.518, 14.274], [0.093, 5.871, 23.792], [3.59, 3.064, 23.74], [8.84, 5.548, 21.983], [0.09, 8.31, 23.741], [5.339, 3.024, 21.783], [7.086, 3.063, 23.739], [7.09, 8.313, 23.744], [3.592, 0.624, 23.793], [3.327, 1.809, 19.33], [3.59, 4.235, 20.123], [2.176, 6.996, 14.472], [3.591, 4.435, 22.268], [0.09, 9.685, 22.271], [5.267, 4.012, 18.059], [8.602, 7.149, 14.379], [0.091, 3.062, 23.738], [7.089, 0.623, 23.798], [1.841, 3.025, 21.783], [7.195, 9.073, 19.978], [0.015, 4.101, 20.186], [3.591, 5.873, 23.796], [2.005, 10.419, 14.472], [8.84, 8.275, 21.787], [5.342, 0.299, 21.979], [0.126, 0.156, 18.066], [3.169, 4.922, 12.376], [5.339, 5.549, 21.98], [2.614, 3.993, 15.21], [7.09, 9.686, 22.273], [8.272, 3.385, 17.658], [1.842, 7.02, 23.367], [6.94, 6.162, 13.942], [8.322, 6.597, 18.493], [9.134, 7.982, 19.735], [8.839, 0.299, 21.984], [3.503, 9.494, 20.127], [5.341, 1.77, 23.367], [0.281, 6.962, 19.829], [8.84, 1.771, 23.368], [5.34, 7.02, 23.369], [7.089, 5.874, 23.793], [4.472, 1.406, 16.57], [5.145, 2.779, 19.653], [5.784, 1.12, 18.825], [0.091, 0.623, 23.794], [1.842, 1.772, 23.366], [5.603, 6.595, 18.311], [0.109, 9.609, 20.075], [1.8, 8.208, 19.692], [7.089, 4.436, 22.268], [1.801, 0.893, 17.088], [0.091, 4.436, 22.268], [7.876, 4.344, 13.299], [9.184, 9.055, 17.986], [10.269, 6.056, 16.539], [8.846, 7.52, 16.455], [1.843, 5.55, 21.977], [3.691, 5.342, 18.175], [3.586, 8.314, 23.738], [8.84, 3.024, 21.785], [3.82, 0.268, 17.936], [8.759, 4.378, 11.449], [5.139, 8.088, 19.742], [7.124, 3.987, 19.993], [7.24, 10.246, 18.195], [3.379, 1.73, 13.381], [5.348, 9.303, 18.081], [7.129, 8.718, 16.445], [1.529, 9.091, 17.919], [7.19, 5.946, 16.141], [0.691, 4.484, 15.854], [5.596, 4.381, 14.221], [5.217, 7.036, 14.415], [0.966, 0.988, 12.378], [1.949, 4.296, 17.925], [8.787, 0.868, 16.877], [7.417, 2.561, 15.205], [1.922, 8.805, 15.741], [0.152, 7.019, 13.908], [3.881, 6.116, 16.379], [2.9, 1.833, 15.373], [0.272, 7.63, 12.052], [5.29, 7.786, 16.437]]}, "structure_after_r2SCAN": {"cell_angstrom": [10.5, 10.5, 29.0], "elements": "Si O O O O O O O O O Si Si O Si O O O O O Si O O Si Si Si O O Si O O O O O Si Si Si Si O O O Si O Si O O Si O Si O O O O O O O Si Si O O Si O Si Si O O Si O O O O O Si Hf Hf O Hf Hf O O O Hf O Hf O O O O O O O O O O O Hf Hf O O O O O O O O O O O Hf O O O Hf O Hf Hf O Hf O O Hf O Hf Hf O O Hf O O Hf O O Hf Hf O Hf O O O Hf O Hf O O Hf In In O Zr O O O O O Zr O O O O O O In Zr O In O Zr", "tags": "0100100000001111101000011001101000111101010101101010101100100110000111101112121222122222222111221122211212211212121112121222111221112121111212211111111111111111111111", "positions_angstrom": [[1.001, 0.464, 6.2], [0.748, 9.252, 9.823], [0.733, 9.462, 5.573], [10.414, 1.648, 5.859], [2.194, 2.564, 11.071], [9.079, 9.995, 8.537], [3.467, 5.588, 7.412], [7.79, 6.24, 5.212], [2.524, 7.428, 5.587], [0.857, 7.606, 7.525], [3.625, 1.691, 6.664], [9.263, 5.832, 5.795], [8.452, 0.622, 19.125], [3.804, 8.74, 11.029], [10.175, 8.339, 15.448], [9.752, 2.7, 15.284], [7.174, 6.571, 11.878], [1.061, 4.887, 7.762], [0.2, 1.549, 19.027], [0.24, 6.236, 8.155], [2.949, 3.075, 7.15], [9.174, 3.035, 7.892], [0.988, 7.881, 5.922], [5.859, 2.378, 11.054], [3.202, 3.846, 11.064], [4.939, 6.402, 5.264], [7.831, 2.153, 5.834], [2.328, 0.224, 13.024], [0.328, 6.568, 9.753], [4.55, 7.909, 7.344], [4.952, 1.226, 10.407], [6.599, 3.22, 7.892], [0.977, 0.293, 7.806], [2.572, 4.368, 8.025], [8.457, 2.161, 16.095], [0.052, 10.468, 9.066], [1.028, 7.844, 10.521], [7.386, 8.909, 10.379], [10.41, 6.859, 5.202], [5.14, 8.156, 11.75], [3.802, 6.824, 6.379], [7.289, 2.58, 10.256], [9.294, 2.764, 6.268], [8.405, 4.715, 9.653], [5.089, 1.95, 5.996], [6.45, 7.657, 10.917], [2.884, 4.423, 9.586], [7.906, 3.385, 8.869], [10.215, 2.91, 12.067], [3.947, 0.714, 7.897], [3.201, 9.792, 12.054], [9.305, 6.053, 7.419], [0.009, 1.306, 9.97], [6.349, 5.993, 7.374], [2.639, 7.654, 10.671], [6.483, 3.092, 13.838], [7.565, 9.588, 8.868], [6.233, 4.165, 5.437], [3.148, 6.615, 19.175], [6.339, 5.727, 5.767], [6.504, 0.295, 8.642], [4.923, 0.293, 9.101], [0.719, 1.896, 11.323], [2.498, 0.951, 5.752], [7.126, 8.416, 7.849], [6.422, 2.822, 6.305], [9.533, 4.225, 5.542], [6.231, 2.059, 12.622], [5.795, 6.957, 9.621], [4.836, 3.63, 11.066], [4.336, 9.392, 9.639], [5.906, 7.376, 8.079], [1.679, 2.842, 19.438], [8.856, 2.522, 19.498], [-0.443, 5.344, 13.08], [8.719, 6.669, 23.212], [6.94, 4.828, 17.758], [1.716, 7.923, 21.627], [3.604, 8.778, 16.27], [1.719, -0.051, 21.822], [3.468, 9.336, 22.111], [5.218, 7.924, 21.629], [3.398, 5.318, 14.219], [-0.028, 5.519, 23.635], [3.468, 2.712, 23.582], [8.719, 5.197, 21.826], [-0.032, 7.959, 23.584], [5.217, 2.673, 21.626], [6.964, 2.711, 23.582], [6.968, 7.962, 23.587], [3.47, 0.272, 23.636], [3.262, 1.481, 19.239], [3.517, 3.94, 19.996], [1.681, 6.565, 14.397], [3.469, 4.084, 22.111], [-0.032, 9.334, 22.114], [5.163, 3.736, 17.88], [8.265, 7.202, 14.235], [-0.031, 2.711, 23.58], [6.968, 0.272, 23.64], [1.719, 2.674, 21.626], [7.062, 8.773, 19.831], [-0.101, 3.787, 20.03], [3.469, 5.522, 23.638], [1.853, 10.009, 14.388], [8.718, 7.924, 21.629], [5.22, -0.052, 21.822], [-0.122, -0.116, 17.967], [2.972, 4.846, 12.321], [5.217, 5.198, 21.822], [2.174, 3.821, 14.956], [6.968, 9.334, 22.116], [8.24, 3.116, 17.481], [1.72, 6.669, 23.209], [6.73, 6.012, 13.785], [8.235, 6.271, 18.272], [8.992, 7.655, 19.581], [8.718, -0.053, 21.826], [3.357, 9.18, 19.977], [5.219, 1.419, 23.209], [0.14, 6.635, 19.631], [8.718, 1.42, 23.211], [5.218, 6.669, 23.212], [6.967, 5.523, 23.636], [4.198, 1.169, 16.508], [5.064, 2.505, 19.485], [5.819, 0.909, 18.682], [-0.031, 0.272, 23.636], [1.72, 1.421, 23.209], [5.51, 6.316, 18.163], [-0.048, 9.256, 19.953], [1.653, 7.884, 19.541], [6.967, 4.085, 22.111], [1.569, 0.629, 16.999], [-0.03, 4.085, 22.11], [7.603, 4.184, 13.275], [9.005, 8.745, 17.852], [9.92, 5.675, 15.884], [8.628, 7.273, 16.315], [1.721, 5.199, 21.819], [3.557, 5.026, 18.042], [3.464, 7.963, 23.581], [8.718, 2.673, 21.627], [3.593, -0.039, 17.812], [8.901, 4.389, 11.56], [5.007, 7.804, 19.579], [7.024, 3.669, 19.821], [7.112, 9.969, 18.02], [3.128, 1.544, 13.495], [5.194, 9.085, 17.96], [6.95, 8.477, 16.345], [1.339, 8.813, 17.8], [6.981, 5.717, 15.957], [0.214, 4.342, 14.749], [5.292, 4.183, 14.154], [4.984, 6.846, 14.294], [0.954, 0.606, 12.251], [1.952, 3.911, 17.826], [8.698, 0.639, 16.625], [7.108, 2.373, 15.171], [1.725, 8.438, 15.684], [-0.225, 7.256, 13.657], [3.686, 5.877, 16.265], [2.532, 1.694, 15.426], [0.314, 7.967, 11.959], [5.12, 7.521, 16.329]]}, "run_times": ["melt and quench of 2 cells with the learned potential PET-MAD, 64 runs (166 atoms): 2,356 to 4,833 s each on 4 vCPUs (AMD EPYC, Intel Xeon).", "r²SCAN relaxation, 128 runs (166 atoms): 92 to 1,070 s each on 16 vCPUs (AMD EPYC, Intel Xeon).", "HSE06 single point, 4 runs (166 atoms): 469 to 972 s each on 16 vCPUs (AMD EPYC, Intel Xeon)."]}